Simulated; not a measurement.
{"formula": "VIr", "space_group": "Cmmm", "property": "relaxed structure and ground state", "method": {"name": "RPBE", "program": "dft", "in_general": "The crystal is relaxed with density functional theory in a plane-wave PAW code, using RPBE, a GGA functional, with spin. DFT starts from a learned potential's guess (PET-MAD or PET-OMat) where that lies near the starting structure, and from the starting structure too where the guess goes far. A few collinear magnetic orders are tried wherever a moment survives, and the relaxation keeps the starting symmetry unless such an order lowers it. All this is at 0 K, for perfectly ordered crystals, without zero-point energy, spin–orbit coupling, a Hubbard U or long-range dispersion forces."}, "values": {"volume_Å3_per_atom": 14.04, "density_g_per_cm3": 14.38, "formation_energy_eV_per_atom": -0.529, "band_gap_eV": 0.0, "magnetic_order": "none"}, "structure": {"cell": {"a": 5.846, "b": 6.791, "c": 2.829}, "sites": [["V", "4g", 0.2039, 0, 0], ["Ir", "4j", 0, 0.284, 0.5]], "relaxed_in": "RPBE", "starting_structure": "a measured one from the Crystallography Open Database", "before_relaxation": {"space_group": "Cmmm", "cell": {"a": 5.791, "b": 6.756, "c": 2.796}, "sites": [["V", "4g", 0.22, 0, 0], ["Ir", "4j", 0, 0.28, 0.5]]}}, "measured": ["Measured at an unlisted temperature: a = 5.791 Å, b = 6.756 Å and c = 2.796 Å (Giessen and Grant, Acta Crystallographica 18, 1080, 1965; COD 2310206). The relaxed volume is 2.7% larger. In the measured cell, the relaxed fractional coordinates put every atom within 0.10 Å of its measured place."], "notes_on_the_results": {"notes": ["Relaxed VIr: space group Cmmm, 4 atoms in the primitive cell, 14.04 Å³ per atom, 14.38 g/cm³", "Neighbours: V has 3 V (1 at 2.38 and 2 at 2.83 Å) and 8 Ir at 2.67 Å. Ir has 8 V at 2.67 Å and 5 Ir (2 at 2.83, 1 at 2.93 and 2 at 2.96 Å).", "Formation energy: −0.529 eV per atom, from bcc V (space group Im-3m) and fcc Ir (space group Fm-3m).", "Magnetism: no moments. No lower state came from starting with parallel or opposed spins.", "Band gap (RPBE): none, so it is a metal. The density of states at the Fermi level, averaged over about 0.1 eV, is 0.65 per eV per atom."]}, "run_times": {"this_calculation": ["RPBE single point, 11 runs: from 4 s (4 atoms, 576 k-points, light settings) to 17 s (8 atoms, 288 k-points, spin-polarised, light settings) on 4 vCPUs (AMD EPYC), summing to 1.9 min.", "RPBE relaxation (4 atoms, 686 k-points, 7 steps): 12 s on 4 vCPUs (AMD EPYC).", "RPBE relaxation (4 atoms, 3,744 k-points, 6 steps): 22 s on 16 vCPUs (Intel Xeon).", "RPBE single point with band energies (4 atoms, 784 k-points, bands at 598 k-points): 16 s on 4 vCPUs (AMD EPYC).", "Together these used 15 vCPU-minutes."]}}